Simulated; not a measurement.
{"material": "amorphous SiO₂/largely crystalline HfO₂ with an oxide layer of 75% Te and 25% Zr", "family": "dipole layers between amorphous silica and largely crystalline hafnia", "design": {"dopant": "Te", "codopant": "Zr", "share": 25}, "added_cations_1e14_per_cm2": {"Te": 5.44, "Zr": 1.81}, "method": "Learned potentials made this structure. NEP89 quenched the two films, and PET-MAD relaxed them, and then, with every mass set to 25 u, melted the middle of the stack at 5000 K, held it at 3200 K for 4.5 ps, cooled it to 1400 K in 9 ps and then to 100 K, and relaxed it. r²SCAN at 500 eV (PAW, Γ point, dipole correction) then relaxed it for up to 12 steps, towards 0.12 eV/Å. Atoms tagged 0 stayed where the potentials put them, and those tagged 2 moved as one body. The undoped stacks' and crystalline oxides' values were calculated beforehand in the DFT code, with the same PAW files. A threshold shift is the vacuum step of a blank, which is the same stack with a layer of HfO₂, less this stack's.", "check_against_measurements": "This method missed its check: for six elements, differences between mean shifts were 0.32 V off, where 0.25 was allowed and predicting no change gives 0.44. That supports a large change's direction, and not its size. The other quantities are unchecked. No measured shift was compared for Te. No measured shift was compared for Zr.", "limits": "There is no silicon channel, gate metal or fixed charge, and the layer was put at the interface by hand. The potentials have no explicit long-range electrostatics. PET-MAD's energies favour large dipoles more than r²SCAN's do, so it probably exaggerates differences between layers. The slab's free faces can set its gap. The melt's height is fixed by an assumed volume for each oxide, which the added thickness mostly repeats.", "note": "This is one small glass. Its step scatters from glass to glass by 0.6 to 1.2 V, depending on the layer, so only the mean of many is a prediction. A state's shares are as the DFT code divides it among the atoms, and another division would give other shares.", "zero_of_the_shifts": "The blank only adds HfO₂ to HfO₂, which should shift nothing, yet its vacuum step lies 0.26 ± 0.05 V from that of the stack with no layer, for an unknown cause. So the zero of these shifts is unsure by about that much, and those from the blank were mostly more negative than the measured ones.", "threshold_shift_of_all_cells_V": {"mean": -0.697, "standard_error": 0.067, "cells": 126, "mean_from_the_stack_with_no_layer": -0.439}, "r2SCAN": {"vacuum_step_hafnia_less_silica_eV": 1.577, "slab_gap_eV": 2.072, "highest_filled_state_shares": {"Si": 0.0, "O": 0.95, "Hf": 0.04, "Te": 0.01, "Zr": 0.0}, "lowest_empty_state_shares": {"Si": 0.04, "O": 0.47, "Hf": 0.0, "Te": 0.49, "Zr": 0.0}, "threshold_shift_V": -2.825, "largest_force_left_eV_per_angstrom": 0.172, "dopants": {"Te": {"effective_coordination_number": 3.0, "oxygen_bond_angstrom": 1.895, "share_of_its_oxygens_on_Si": 0.33, "share_of_its_oxygens_on_Hf": 0.56}, "Zr": {"effective_coordination_number": 5.31, "oxygen_bond_angstrom": 2.094, "share_of_its_oxygens_on_Si": 0.42, "share_of_its_oxygens_on_Hf": 0.75}}, "Si_O_Si_bridges": 39, "oxygens_on_one_Si": 18, "O_O_bonds": 0}, "structure_from_the_learned_potentials": {"cell_angstrom": [10.5, 10.5, 30.0], "elements": "Si O O O O O O Si O Si O O Si O Si Si O O O O O O O Si O Si Si Si O Si O O Si O Si O O O Si Si O O O O O O Si Si O O O O O O Si Si O O O O O Si Si O O O O Si O Si O Si Hf O O Hf O O Hf Hf Hf O O Hf O O Hf O O O O O O Hf Hf O O Hf O O O O O O O O Hf O O Hf O O Hf Hf O O Hf O O O O O O Hf O Hf O O O Hf O O O Hf Hf Hf Hf O O O O O Hf Hf O Te Zr O Te O O O O O O O Te Te O O Zr O O O Te O Te O", "tags": "111010101010111010011001010101100011111010010110000111001101001101000001211112221112221121212212111211121112221221221211222121111212212121212222111111111111111111111111", "positions_angstrom": [[7.583, 8.128, 15.418], [0.398, 2.897, 16.441], [1.975, 4.297, 11.198], [4.388, 4.452, 6.212], [6.369, 2.891, 18.438], [7.135, 4.186, 6.145], [3.585, 3.01, 12.724], [8.097, 5.47, 6.52], [7.541, 9.651, 11.548], [2.338, 1.19, 5.956], [6.577, 1.11, 9.926], [5.652, 2.505, 7.589], [4.77, 7.541, 9.657], [1.583, 8.875, 9.47], [7.145, 2.027, 13.651], [0.326, 8.301, 8.581], [0.447, 5.394, 15.618], [5.387, 7.601, 8.19], [7.51, 8.94, 7.123], [7.776, 1.761, 12.143], [5.651, 4.234, 16.191], [2.685, 3.723, 7.924], [7.8, 0.941, 7.714], [9.748, 6.794, 10.916], [9.202, 10.196, 5.568], [7.734, 0.65, 11.022], [0.176, 9.542, 5.899], [2.759, 8.389, 10.477], [9.549, 5.746, 5.82], [3.361, 3.378, 11.186], [8.464, 7.158, 11.79], [5.148, 8.707, 5.928], [6.307, 1.23, 8.361], [0.181, 9.492, 7.513], [5.283, 2.995, 17.223], [7.319, 4.509, 10.52], [9.739, 7.918, 9.713], [3.247, 6.913, 9.887], [8.58, 4.539, 9.52], [5.132, 10.328, 6.184], [6.358, 6.995, 15.09], [1.743, 5.409, 5.984], [5.978, 4.854, 8.426], [0.586, 6.685, 11.839], [0.517, 6.892, 7.791], [3.209, 2.204, 9.99], [5.868, 5.003, 10.044], [0.481, 6.482, 6.217], [0.49, 7.967, 5.431], [2.345, 2.781, 5.499], [3.814, 0.568, 5.639], [5.779, 6.563, 10.431], [4.28, 9.021, 10.182], [9.745, 5.288, 10.304], [2.765, 4.144, 6.354], [6.256, 7.944, 6.859], [8.718, 2.966, 9.136], [8.431, 2.251, 14.614], [8.501, 5.274, 8.096], [4.656, 4.193, 10.662], [6.557, 0.323, 5.521], [7.849, 10.387, 6.452], [7.603, 8.334, 12.49], [6.236, 3.356, 13.66], [1.267, 0.123, 5.327], [0.808, 2.481, 9.426], [5.297, 0.058, 7.81], [2.272, 2.344, 8.67], [1.971, 1.234, 7.54], [5.749, 4.013, 7.035], [7.004, 6.656, 6.24], [5.184, 7.399, 13.944], [10.078, 2.198, 24.238], [5.147, 7.582, 20.192], [2.333, 5.302, 19.06], [8.947, 4.152, 18.745], [8.38, 4.349, 16.687], [3.68, 3.947, 24.665], [2.237, 7.445, 23.143], [4.828, 5.695, 24.231], [0.751, 5.751, 20.416], [9.974, 4.148, 20.565], [5.184, 1.628, 16.4], [10.076, 5.697, 24.246], [6.078, 5.696, 22.646], [6.12, 0.445, 24.612], [0.427, 2.164, 20.51], [1.932, 3.854, 21.148], [8.928, 7.448, 24.673], [3.78, 3.376, 17.789], [8.931, 0.454, 24.673], [1.869, 0.495, 20.967], [8.929, 3.946, 24.668], [4.827, 9.192, 24.236], [6.823, 5.801, 16.918], [0.827, 9.19, 22.661], [9.138, 2.208, 19.227], [3.326, 3.515, 19.798], [2.53, 8.514, 12.066], [0.871, 3.949, 24.611], [7.188, 0.474, 21.026], [1.553, 2.689, 18.917], [0.035, 9.722, 12.703], [3.355, 9.194, 22.849], [8.378, 7.168, 16.417], [5.164, 6.583, 17.668], [6.351, 5.856, 20.55], [8.607, 2.198, 22.849], [0.871, 0.447, 24.611], [7.493, 7.447, 23.139], [10.376, 4.177, 13.272], [3.68, 7.445, 24.664], [10.078, 9.196, 24.248], [6.421, 2.194, 20.394], [8.606, 9.199, 22.862], [3.352, 5.696, 22.848], [5.322, 10.321, 15.497], [0.834, 2.196, 22.656], [4.511, 2.066, 20.359], [7.192, 3.959, 20.975], [0.826, 5.7, 22.659], [3.358, 2.194, 22.854], [6.121, 3.952, 24.611], [1.792, 4.186, 17.133], [3.68, 0.443, 24.667], [6.494, 9.121, 20.427], [0.369, 9.413, 18.375], [1.136, 7.774, 14.585], [9.981, 0.183, 20.345], [7.494, 0.448, 23.145], [7.475, 7.449, 21.092], [8.605, 5.698, 22.858], [6.12, 7.442, 24.607], [9.628, 3.678, 15.252], [7.491, 3.948, 23.139], [1.02, 9.041, 20.412], [4.826, 2.195, 24.244], [4.48, 8.742, 14.46], [6.08, 2.202, 22.661], [5.258, 10.182, 19.133], [0.87, 7.448, 24.621], [6.081, 9.191, 22.654], [2.242, 3.945, 23.138], [2.243, 0.444, 23.14], [3.739, 9.85, 16.774], [1.364, 5.2, 12.828], [3.691, 6.85, 18.95], [6.092, 7.808, 12.665], [3.511, 0.013, 18.51], [2.792, 8.838, 19.112], [4.602, 5.074, 20.032], [6.23, 0.731, 13.989], [0.033, 5.241, 18.262], [9.208, 0.566, 10.21], [4.38, 6.025, 13.724], [6.918, 9.396, 16.141], [9.268, 10.459, 18.546], [0.642, 7.102, 16.42], [7.95, 9.198, 19.063], [2.873, 3.977, 15.43], [4.464, 4.09, 14.271], [8.219, 8.549, 13.99], [7.475, 5.587, 18.843], [2.2, 7.306, 20.99], [9.837, 1.529, 8.725], [2.351, 6.56, 16.968], [1.577, 9.386, 13.549], [10.299, 7.446, 20.24]]}, "structure_after_r2SCAN": {"cell_angstrom": [10.5, 10.5, 30.0], "elements": "Si O O O O O O Si O Si O O Si O Si Si O O O O O O O Si O Si Si Si O Si O O Si O Si O O O Si Si O O O O O O Si Si O O O O O O Si Si O O O O O Si Si O O O O Si O Si O Si Hf O O Hf O O Hf Hf Hf O O Hf O O Hf O O O O O O Hf Hf O O Hf O O O O O O O O Hf O O Hf O O Hf Hf O O Hf O O O O O O Hf O Hf O O O Hf O O O Hf Hf Hf Hf O O O O O Hf Hf O Te Zr O Te O O O O O O O Te Te O O Zr O O O Te O Te O", "tags": "111010101010111010011001010101100011111010010110000111001101001101000001211112221112221121212212111211121112221221221211222121111212212121212222111111111111111111111111", "positions_angstrom": [[7.575, 8.408, 15.317], [0.463, 3.05, 16.358], [2.058, 4.285, 11.25], [4.388, 4.452, 6.212], [6.492, 2.808, 18.013], [7.135, 4.186, 6.145], [3.723, 2.89, 12.671], [8.097, 5.47, 6.52], [7.607, 9.654, 11.369], [2.338, 1.19, 5.956], [6.609, 1.141, 9.912], [5.652, 2.505, 7.589], [4.77, 7.541, 9.665], [1.612, 8.87, 9.416], [7.29, 2.126, 13.432], [0.326, 8.301, 8.581], [0.406, 5.546, 15.31], [5.387, 7.601, 8.19], [7.51, 8.94, 7.123], [8.04, 1.814, 11.978], [5.776, 4.515, 16.001], [2.685, 3.723, 7.924], [7.8, 0.941, 7.714], [9.784, 6.835, 10.939], [9.202, 10.196, 5.568], [7.848, 0.66, 10.921], [0.176, 9.542, 5.899], [2.764, 8.413, 10.467], [9.549, 5.746, 5.82], [3.404, 3.337, 11.186], [8.488, 7.16, 11.809], [5.148, 8.707, 5.928], [6.307, 1.23, 8.361], [0.181, 9.492, 7.513], [5.416, 3.15, 16.867], [7.326, 4.51, 10.52], [9.738, 7.928, 9.7], [3.252, 6.922, 9.903], [8.592, 4.569, 9.54], [5.132, 10.328, 6.184], [6.41, 7.226, 14.992], [1.743, 5.409, 5.984], [5.978, 4.854, 8.426], [0.66, 6.691, 11.786], [0.517, 6.892, 7.791], [3.217, 2.182, 9.967], [5.876, 5.001, 10.049], [0.481, 6.482, 6.217], [0.49, 7.967, 5.431], [2.345, 2.781, 5.499], [3.814, 0.568, 5.639], [5.791, 6.563, 10.418], [4.29, 9.029, 10.154], [9.753, 5.332, 10.298], [2.765, 4.144, 6.354], [6.256, 7.944, 6.859], [8.728, 3.003, 9.114], [8.513, 2.32, 14.477], [8.501, 5.274, 8.096], [4.657, 4.18, 10.609], [6.557, 0.323, 5.521], [7.849, 10.387, 6.452], [7.652, 8.417, 12.414], [6.42, 3.481, 13.364], [1.267, 0.123, 5.327], [0.808, 2.479, 9.411], [5.297, 0.058, 7.81], [2.272, 2.344, 8.67], [1.971, 1.234, 7.54], [5.749, 4.013, 7.035], [7.004, 6.656, 6.24], [5.212, 7.503, 13.848], [10.455, 2.27, 24.016], [5.421, 7.689, 20.091], [2.553, 5.416, 18.861], [9.129, 4.272, 18.524], [8.499, 4.539, 16.494], [4.058, 4.019, 24.443], [2.615, 7.518, 22.921], [5.206, 5.767, 24.009], [1.057, 5.864, 20.274], [10.293, 4.24, 20.253], [5.142, 2.131, 15.64], [10.454, 5.769, 24.024], [6.455, 5.768, 22.424], [6.497, 0.517, 24.39], [0.715, 2.312, 20.335], [2.249, 3.916, 20.927], [9.306, 7.521, 24.451], [3.939, 3.481, 17.526], [9.309, 0.526, 24.451], [2.239, 0.552, 20.733], [9.307, 4.018, 24.446], [5.204, 9.265, 24.014], [6.968, 6.024, 16.759], [1.205, 9.263, 22.439], [9.053, 2.338, 19.062], [3.637, 3.638, 19.557], [2.519, 8.615, 12.03], [1.248, 4.021, 24.389], [7.535, 0.55, 20.823], [1.775, 2.782, 18.717], [-0.118, 9.481, 12.277], [3.733, 9.266, 22.627], [8.399, 7.498, 16.34], [5.354, 6.827, 17.543], [6.609, 5.954, 20.372], [8.985, 2.271, 22.627], [1.249, 0.52, 24.389], [7.871, 7.52, 22.917], [10.491, 4.164, 13.143], [4.057, 7.518, 24.442], [10.456, 9.269, 24.026], [6.84, 2.255, 20.062], [8.984, 9.272, 22.64], [3.729, 5.768, 22.626], [5.289, 10.55, 15.154], [1.212, 2.268, 22.434], [4.89, 2.27, 20.123], [7.512, 4.046, 20.685], [1.203, 5.772, 22.437], [3.736, 2.267, 22.632], [6.498, 4.024, 24.389], [1.975, 4.295, 16.939], [4.058, 0.516, 24.445], [6.826, 9.206, 20.256], [0.608, 9.438, 18.201], [1.035, 7.947, 14.457], [10.318, 0.38, 20.072], [7.872, 0.521, 22.923], [7.803, 7.518, 20.852], [8.983, 5.771, 22.636], [6.497, 7.514, 24.385], [9.713, 3.762, 15.108], [7.868, 4.021, 22.917], [1.33, 9.146, 20.208], [5.204, 2.268, 24.022], [4.478, 8.87, 14.316], [6.458, 2.274, 22.439], [5.54, 10.32, 19.078], [1.248, 7.52, 24.399], [6.458, 9.264, 22.432], [2.62, 4.017, 22.916], [2.621, 0.517, 22.918], [4.048, 10.339, 16.731], [1.449, 5.257, 12.848], [3.923, 7.006, 18.876], [6.122, 7.94, 12.569], [3.803, 0.236, 18.539], [3.083, 8.999, 18.894], [4.856, 5.207, 19.792], [6.349, 0.821, 13.65], [0.222, 5.469, 17.956], [9.266, 0.54, 10.01], [4.516, 6.066, 13.637], [6.865, 9.705, 15.935], [9.582, 10.571, 18.311], [0.632, 7.077, 16.406], [8.256, 9.36, 18.82], [2.897, 4.096, 15.174], [4.634, 4.057, 14.16], [8.244, 8.761, 13.888], [7.677, 5.692, 18.639], [2.554, 7.395, 20.741], [9.846, 1.617, 8.62], [2.399, 6.567, 16.701], [1.315, 9.447, 13.352], [10.608, 7.546, 20.143]]}, "run_times": ["melt and quench of 2 cells with the learned potential PET-MAD, 64 runs (168 atoms): 2,189 to 7,628 s each on 4 vCPUs (AMD EPYC, Intel Xeon).", "r²SCAN relaxation, 128 runs (168 atoms): 124 to 956 s each on 16 vCPUs (AMD EPYC, Intel Xeon).", "HSE06 single point, 3 runs (168 atoms): 392 to 545 s each on 16 vCPUs (AMD EPYC)."]}